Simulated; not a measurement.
{"property": "capture of carriers at a defect's level", "host": "Hf₀.₅Zr₀.₅O₂ in hafnia's polar orthorhombic form, with Hf and Zr in alternate (001) planes", "formula": "HfZrO4", "space_group": "Pc", "defect": "Sc on a site of Hf next to Ta on a site of Hf", "symbol": "Sc_Hf–Ta_Hf", "level": "(0/-1)", "series": ["Capture at the levels of Sc_Hf–Ta_Hf in Hf₀.₅Zr₀.₅O₂ in hafnia's polar orthorhombic form, with Hf and Zr in alternate (001) planes", "Capture at the (0/-1) level of Sc_Hf in Hf₀.₅Zr₀.₅O₂ in hafnia's polar orthorhombic form, with Hf and Zr in alternate (001) planes, alone and with a neighbouring defect", "Capture at the (0/-1) level of Ta_Hf in Hf₀.₅Zr₀.₅O₂ in hafnia's polar orthorhombic form, with Hf and Zr in alternate (001) planes, alone and with a neighbouring defect"], "method": "Every value is calculated by DFT, and not measured, in our plane-wave PAW DFT code. Each is under its method's name: the screened hybrid HSE06; DD-r²SCAN, which is r²SCAN with a share of 1/ε∞ = 0.205 of unscreened exact exchange; the middle-range hybrid HISS; or plain r²SCAN, whose gap is too narrow. The cell has 144 sites, on r²SCAN's lattice, with one mean-value k-point and smooth cutoffs centred on 510 eV (HSE06 and HISS) and 540 eV (DD-r²SCAN and r²SCAN). Each charge's start came from a search of many sites, shapes and spins in r²SCAN and HSE06, on an earlier build. HSE06 relaxed those starts. To find two states that a downhill path joins, one charge's structure is then given the other charge and relaxed. Each method relaxed both states at those spins, and followed each along the line through the minima, with closed shells kept unpolarised. Lower electronic states were searched for at both minima's structures, and not at the other points. The points take a looser SCF tolerance than the default, which moved a test's energy by under 0.2 meV. Where the carrier leaves its orbital on the defect, the difference of the two curves is extended as a straight line. Levels have Kumagai and Oba's correction (Phys. Rev. B 89, 195205), and count from that method's own band edges. The ions beyond the cell are added, as a second vibration that a point charge displaces, to the relaxation energies, Huang–Rhys factors, light, barriers and cross-sections. Cross-sections follow Alkauskas, Yan and Van de Walle (Phys. Rev. B 90, 075202), on each method's anharmonic curves. All take HSE06's electron–phonon coupling with the bands within 26 meV of the edge, uncorrected for the cell's charge, and a point charge's Sommerfeld factor at HSE06's harmonic mean mass. That analysis is by our own code. There is no spin–orbit coupling, dispersion term, vibrational entropy or narrowing of the gap by vibrations.", "lab_check": {"result": "This kind missed most of the marks that were set before it was compared with measurements. Only its levels passed. The figures are HSE06's, mostly for Si, Ge and GaN, and no gate oxide or silicon nitride was checked.", "levels": "Passed in HSE06 and DD-r²SCAN, and missed in the other two. 55 of 57 were found, and missed by 0.13 eV on average (10% of the gap), and by up to 0.67. DD-r²SCAN's missed by 0.13, HISS's by 0.18 and r²SCAN's by 0.28. Differences within a host missed by 0.14 eV, which is 90% of their mean size, though those over 0.2 eV had the right sign in 93% of pairs. The only three in oxides (Ga₂O₃ and ZnO) were all about 0.4 eV too shallow (34 to 71% of their depth). HSE06's gaps of GaN and AlN are 8% too narrow, and the other hybrids' 5 to 16% too wide. Oxides' gaps may be further off.", "relaxation_energies": "Missed. 20 were too large by 0.17 eV on average (53% of the measured mean), as an offset and not a factor, and the other hybrids' were larger still. In GaN about 0.07 eV of that comes from how the measured ones are defined. Changes within a host were good to 28%, and those over 0.1 eV had the right sign in 96% of pairs. Ten phonon energies were 37% too low, largely as they leave out the ions beyond the cell.", "light": "Missed. All 16 energies were too low, by 0.45 eV on average (17%; DD-r²SCAN's missed by 12% and HISS's by 11%) and by up to 1.3 in ZnO, though changes over 0.2 eV within a host all had the right sign. Ten widths in GaN were within 11% on average, but their order was unreliable.", "cross_sections": "Missed badly. 30 of 44 got a value. The 16 that release under three times their relaxation energy were off by a median factor of 10, and by up to 10⁵. The other 14 were off by a median factor of about 6,000, and by up to 10¹⁰ or more, nearly all too low, as were all 7 at attractive centres.", "barriers": "Missed. The cross-sections' own had a value for only 11, which missed by 0.02 eV on average, or as much as their size. Of the 16 classical barriers on the curves, 8 were under 0.1 eV, and the rest were 0.12 to 2.3 eV. So a high barrier or a small cross-section here doesn't show that the real capture is slow."}, "known_error": "A random sample, of 69 levels of 25 defects, was repeated in HSE06 in a cell about twice as large, at one k-point. In gaps over 2 eV the levels moved by 0.3% of the gap on average, the relaxation energies by 1.5% of their mean and the barriers by 5% of theirs. In narrower gaps those were 1.3%, 7% and 27%, the last mostly in a few cases. Cross-sections typically moved under twofold, but at worst by over 10⁵ (in Ge). By the later, fuller set of those repeats, about one in nine distances between the minima, and one in seven Huang–Rhys factors, moved by 10% or more. Searching 26 crossings in all coordinates changed their barriers by about 20% of their mean, and lowered 5 by over 0.1 eV. In a small cell, VASP's HSE06 repeated 172 sums of the two relaxation energies to 0.3% of their mean in the wider gaps, and to 0.5% in the narrower. In one more it ended in another electronic state, and was 55% higher. A barrier that rests on an extended curve is rough. Searching 61 defects again, with three times the random moves, found a lower state at 7 of their 183 stable charges (4%).", "definitions": "Q is the mass-weighted distance along the straight line from the higher charge's minimum (x = 0) to the lower's (x = 1). A charge's relaxation energy is its energy at the other's structure above its own minimum. Its phonon energy is from the cell's curvature along Q about that minimum, and its Huang–Rhys factor counts the phonons in its relaxation. A barrier on the curves is the least classical energy at which the two states meet, with the carrier at its band's edge. Tunnelling or a crossing off the line can make a real activation energy far lower, and a repulsive centre's field adds to it. Marcus's is (released − λ)²/4λ, for the mean relaxation energy λ, where the two are within twofold. A capture is inverted if it releases more than the final charge's relaxation energy. Light's energies are vertical ones, between the level and that band's edge. They're given where they lie in the gap and both charges keep the carrier on the defect, and don't show that it glows. A width is at half height, for a Gaussian. It takes one vibration along the line for all those in the cell, and so is narrower than they would give wherever soft and stiff ones both take part. A cross-section is for direct capture by many phonons alone, into one final structure, and is the coefficient over √(3kT/m), with the density-of-states mass. It leaves out capture through excited or hydrogen-like states, other vibrations, Auger capture and light, so a real one can be far larger. The carrier is taken to be in its band, though many oxides trap holes by themselves. A host's atom between the sites, with an empty site beside it, has sometimes just swung aside by about 1 Å, with its bonds whole. A small v is a vacancy.", "notes_with_values_in_HSE06_unless_they_name_another_method": ["In this host HSE06 traps a hole with no defect, about 0.35 eV from its band's edge. So a defect binds one only by as much as its level is deeper than that."], "band_gap_eV": {"HSE06": 5.62, "DD-r²SCAN": 6.33, "HISS": 6.49, "r²SCAN": 4.47}, "level_above_valence_band_eV": {"HSE06": 4.83, "DD-r²SCAN": 5.16, "HISS": 5.35, "r²SCAN": 4.09}, "distance_between_the_minima_u½Å": {"HSE06": 1.52, "DD-r²SCAN": 1.55, "HISS": 1.52, "r²SCAN": 1.42}, "longest_move_of_an_atom_Å": {"HSE06": 0.11, "DD-r²SCAN": 0.11, "HISS": 0.11, "r²SCAN": 0.09}, "part_of_each_relaxation_energy_from_ions_beyond_the_cell_eV": 0.29, "states": [{"charge": 0, "net_spin_μB": 0, "structure_in_HSE06": "One Sc lies on a 7-fold site of Hf, with 7 O at 2.06 to 2.46 Å. One Ta lies on a 7-fold site of Hf, with 7 O at 1.93 to 2.22 Å. Those two atoms are 3.57 Å apart.", "relaxation_energy_eV": {"HSE06": 0.92, "DD-r²SCAN": 0.97, "HISS": 1.02, "r²SCAN": 0.79}, "phonon_energy_meV": {"HSE06": 49, "DD-r²SCAN": 50, "HISS": 53, "r²SCAN": 46}, "Huang_Rhys_factor": {"HSE06": 16.0, "DD-r²SCAN": 17.0, "HISS": 17.0, "r²SCAN": 14.0}}, {"charge": -1, "net_spin_μB": 1, "structure_in_HSE06": "One Sc lies on a 7-fold site of Hf, with 7 O at 2.06 to 2.39 Å. One Ta lies on a 7-fold site of Hf, with 7 O at 2.04 to 2.28 Å. Those two atoms are 3.52 Å apart.", "relaxation_is_a_rough_one_from_an_extended_curve_in": "r²SCAN", "relaxation_energy_eV": {"HSE06": 0.84, "DD-r²SCAN": 0.91, "HISS": 0.99, "r²SCAN": 0.67}, "phonon_energy_meV": {"HSE06": 46, "DD-r²SCAN": 48, "HISS": 50, "r²SCAN": 42}, "Huang_Rhys_factor": {"HSE06": 15.0, "DD-r²SCAN": 17.0, "HISS": 17.0, "r²SCAN": 13.0}}], "electron_capture": {"reaction": "Sc_Hf–Ta_Hf(0) + e⁻ → Sc_Hf–Ta_Hf(-1)", "centre": "neutral", "energy_released_eV": {"HSE06": 0.79, "DD-r²SCAN": 1.17, "HISS": 1.15, "r²SCAN": 0.37}, "barrier_rests_on_an_extended_curve_in": "DD-r²SCAN, HISS and r²SCAN", "barrier_on_the_curves_eV": {"HSE06": 0.0, "DD-r²SCAN": 0.02, "HISS": 0.01, "r²SCAN": 0.04}, "Marcus's_barrier_eV": {"HSE06": 0.0, "DD-r²SCAN": 0.02, "HISS": 0.01, "r²SCAN": 0.04}, "emitted_light_eV": {"DD-r²SCAN": 0.27, "HISS": 0.16}, "absorbed_light_that_frees_the_carrier_eV": {"HSE06": 1.71, "DD-r²SCAN": 2.14, "HISS": 2.17, "r²SCAN": 1.16}, "doubts_on_the_cross_section": "A value over 2.4e-14 cm² passes what s-wave scattering allows at 300 K, so it only shows that the capture is very fast.", "direct_multiphonon_cross_section_at_300_K_cm²": {"HSE06": 3.2e-14, "DD-r²SCAN": 2.1e-14, "HISS": 2.7e-14, "r²SCAN": 9e-15}, "its_range_among_the_hybrids_in_decades": 0.2, "in_HSE06": {"coupling_eV_per_u½Å": 0.069, "coupling_taken_at": "Sc_Hf–Ta_Hf(-1)", "Sommerfeld_factor_at_300_K": 1.0, "coefficient_at_300_K_cm³_per_s": 2.8e-07, "cross_section_cm²": {"150 K": 5e-14, "450 K": 2.4e-14}, "its_activation_energy_near_300_K_eV": -0.02}}, "hole_capture": {"reaction": "Sc_Hf–Ta_Hf(-1) + h⁺ → Sc_Hf–Ta_Hf(0)", "centre": "attractive", "energy_released_eV": {"HSE06": 4.83, "DD-r²SCAN": 5.16, "HISS": 5.35, "r²SCAN": 4.09}, "barrier_on_the_curves_eV": {"HSE06": "over 2.5", "DD-r²SCAN": "over 2.5", "HISS": "over 2.5", "r²SCAN": "over 2.5"}, "Marcus's_barrier_eV": {"HSE06": "over 2.5", "DD-r²SCAN": "over 2.5", "HISS": "over 2.5", "r²SCAN": "over 2.5"}, "emitted_light_eV": {"HSE06": 3.91, "DD-r²SCAN": 4.19, "HISS": 4.33, "r²SCAN": 3.3}, "its_width_at_0_K_eV": {"HSE06": 0.55, "DD-r²SCAN": 0.56, "HISS": 0.58, "r²SCAN": 0.52}, "absorbed_light_that_frees_the_carrier_eV": {"DD-r²SCAN": 6.06, "HISS": 6.33}, "doubts_on_the_cross_section": "In HSE06 the capture releases over three times its relaxation energy, where one vibration gives far too little, and other routes usually take over. An attractive centre often captures much faster through its hydrogen-like states.", "direct_multiphonon_cross_section_at_300_K_cm²": {"HSE06": "under 1e-24", "DD-r²SCAN": "under 1e-24", "HISS": "under 1e-24", "r²SCAN": "under 1e-24"}, "in_HSE06": {"coupling_eV_per_u½Å": 0.014, "coupling_taken_at": "Sc_Hf–Ta_Hf(0)", "Sommerfeld_factor_at_300_K": 9.0}}, "agreement_between_methods": {"the_level_lies": {"in the gap's upper half": "HSE06, DD-r²SCAN, HISS and r²SCAN"}, "the_lower_barrier_on_the_curves_is": {"the electron's": "HSE06, DD-r²SCAN, HISS and r²SCAN"}, "the_electron's_capture_is": {"not inverted": "HSE06 and r²SCAN", "inverted": "DD-r²SCAN and HISS"}, "the_hole's_capture_is": {"inverted": "HSE06, DD-r²SCAN, HISS and r²SCAN"}, "range_of_λ_among_the_hybrids_as_percent_of_its_mean": 13}, "atoms_in_HSE06": {"orbital_that_takes_the_carrier": "By Löwdin's projections at x = 0.5 and one k-point, which can make like atoms differ, it has 68% on Ta1 (mostly d), and 3% on the half of the atoms that is furthest from the defect.", "bonds_and_near_distances_that_change_most_Å_from_0_to_-1": ["Zr1–O1 2.253 → 2.128", "O1–Ta1 1.929 → 2.047", "O3–Zr2 2.344 → 2.238", "O3–Ta1 2.042 → 2.124", "Hf1–O1 2.237 → 2.158", "O2–Sc1 2.464 → 2.388"], "columns": "atom | place at x = 0, in Å from the defect's middle | move to x = 1, in Å | moments at x = 0 and 1, in μB | Bader charges likewise", "nearest_atoms": ["Sc1 | 1.33 1.19 0.03 | -0.03 -0.02 -0.01 | 0.00 0.01 | 2.19 2.19", "Ta1 | -1.33 -1.19 -0.03 | 0.02 -0.01 0.03 | 0.00 0.70 | 3.11 2.69", "O1 | -2.20 -2.78 -0.69 | -0.05 -0.07 -0.07 | 0.00 0.03 | -1.33 -1.37", "O2 | -0.41 0.04 -1.29 | 0.06 0.02 -0.01 | 0.00 0.02 | -1.33 -1.36", "O3 | -2.66 -0.25 1.21 | -0.08 0.00 0.06 | 0.00 0.03 | -1.36 -1.38", "O4 | -0.85 -2.19 1.70 | 0.01 0.01 0.04 | 0.00 0.01 | -1.34 -1.35", "O5 | 0.36 2.82 -0.78 | 0.00 0.01 0.01 | 0.00 0.00 | -1.38 -1.38", "O6 | 0.36 -2.19 -0.68 | 0.01 -0.05 -0.07 | 0.00 0.02 | -1.35 -1.36", "O7 | 1.83 2.17 1.84 | 0.00 0.00 -0.01 | 0.00 0.00 | -1.36 -1.36", "O8 | 3.04 2.20 -0.78 | -0.01 -0.01 0.00 | 0.00 0.00 | -1.37 -1.37", "O9 | -0.12 0.12 1.21 | -0.02 0.06 0.06 | 0.00 0.03 | -1.37 -1.37", "O10 | 2.34 -0.21 -1.29 | 0.02 -0.01 -0.01 | 0.00 0.00 | -1.39 -1.39", "O11 | -2.92 -0.24 -1.25 | -0.01 0.03 -0.02 | 0.00 0.01 | -1.37 -1.37", "O12 | 2.56 -0.21 1.27 | -0.01 0.00 -0.01 | 0.00 0.00 | -1.38 -1.38", "Zr1 | -1.65 -3.90 -2.57 | -0.01 0.03 0.04 | 0.00 0.02 | 2.74 2.73", "Hf1 | -4.00 -3.90 0.02 | 0.03 0.01 -0.02 | 0.00 0.01 | 2.78 2.77", "Zr2 | -4.31 -1.23 2.55 | 0.00 0.02 -0.01 | 0.00 0.01 | 2.74 2.73"]}, "curves_in_HSE06": {"columns": "x | Q in u½Å | the cell's energy in eV above its own minimum, of Sc_Hf–Ta_Hf(0) | of Sc_Hf–Ta_Hf(-1). Brackets mark a point that the curve leaves out, as one charge's electrons are changing their state there or before it, and a dash one that wasn't obtained.", "points": ["-1.90 | -2.89 | 2.616 | –", "-1.42 | -2.16 | 1.412 | –", "-0.94 | -1.44 | 0.610 | –", "-0.47 | -0.71 | 0.145 | (0.936)", "0.00 | 0.00 | 0.000 | 0.557", "0.25 | 0.38 | 0.041 | 0.322", "0.50 | 0.76 | 0.161 | 0.145", "0.75 | 1.14 | 0.358 | 0.037", "1.00 | 1.52 | 0.632 | 0.000", "1.49 | 2.27 | 1.383 | 0.144", "2.00 | 3.04 | 2.463 | 0.604", "2.51 | 3.82 | 3.871 | 1.405", "3.04 | 4.63 | 5.675 | 2.608"]}, "host_crystal": {"primitive_cell_Å": ["0.0000 5.0511 0.0000", "-0.0077 0.0000 5.0781", "5.2654 0.0000 -0.0080"], "supercell_matrix": [[-2, 1, -1], [1, -2, -1], [-1, -2, 1]], "nearest_image_Å": 12.5, "means_over_directions_in_r²SCAN": {"optical_permittivity": 4.88, "static_permittivity": 23.6, "mean_longitudinal_optical_phonon_meV": 83}, "masses_of_one_band_and_valley_in_HSE06": {"electron": {"density_of_states": 1.8, "harmonic_mean": 1.8}, "hole": {"density_of_states": 2.5, "harmonic_mean": 1.7}}}, "run_times": ["HSE06 relaxation and search for lower electronic states in our DFT code, 3 runs (144 atoms): 28 to 41 s each on one H100.", "HSE06 in our DFT code: both charges' relaxations, the points of both curves, and the searches for lower electronic states (144 atoms): 279 s on one H100.", "HSE06 relaxation of the perfect supercell, and band edges in the primitive cell, in our DFT code (144 atoms): 24 s on one H200.", "HSE06 electron–phonon couplings with the band edges in our DFT code (144 atoms): 195 s on one H100.", "DD-r²SCAN in our DFT code: both charges' relaxations, the points of both curves, and the searches for lower electronic states (144 atoms): 318 s on one H100.", "DD-r²SCAN relaxation of the perfect supercell, and band edges in the primitive cell, in our DFT code (144 atoms): 24 s on one H200.", "HISS in our DFT code: both charges' relaxations, the points of both curves, and the searches for lower electronic states (144 atoms): 433 s on one H100.", "HISS relaxation of the perfect supercell, and band edges in the primitive cell, in our DFT code (144 atoms): 34 s on one H200.", "r²SCAN in our DFT code: both charges' relaxations, the points of both curves, and the searches for lower electronic states (144 atoms): 1,247 s on 32 vCPUs (AMD EPYC 9755).", "r²SCAN relaxation of the perfect supercell, and band edges in the primitive cell, in our DFT code (144 atoms): 17 s on 32 vCPUs (AMD EPYC)."]}